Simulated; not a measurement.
{"formula": "Na3ErBi2Se6", "space_group": "C2/m", "property": "effective masses", "method": {"name": "r²SCAN+rVV10 without spin–orbit coupling or phonons, as the bare bands' conductivity masses, averaged over each edge's carriers at 300 K", "program": "Our DFT code and BoltzTraP2 26.3.1", "known_error": "Without spin–orbit coupling, masses in compounds of Tl, Pb, Bi, Po or At can be far off, and in our tests on two lead chalcogenides were about four times the measured ones or more."}, "notes": ["A carrier's mass is the harmonic mean over directions.", "The distance to the next band is the least at one k-point, among the states within 0.1 eV of the edge.", "Spin–orbit coupling on its heavy atoms can change the masses markedly.", "Real 4f levels, which are left out, can lie within the gap, and then take the place of a band edge.", "Coordinates of k are in the reciprocal axes of the conventional cell.", "The remaining notes are on the crystal's structure and ground state.", "Er is calculated as trivalent, with its 4f electrons held in the core, so their moment and levels are left out. Its PAW file is pslibrary's, regenerated with an added f projector that was set by agreement with VASP.", "Without spin–orbit coupling, the gap in r²SCAN+rVV10 of a compound of Pb, Bi or Po can be far wider than the real one, as it is in PbTe and Bi₂Te₃.", "With spin–orbit coupling a gap in r²SCAN+rVV10 is usually too narrow, so it needn't be nearer the real one than the gap without.", "The ground state's values with spin–orbit coupling are our DFT code's without it, plus the changes that VASP finds in r²SCAN, since our DFT code can't add it with our PAW files that hold 4f electrons in the core."], "caution": "The crystal's structure or ground state is in some doubt; see the notes after the results.", "values": {"electron_mass_mₑ": 0.47, "electron_masses_by_direction_mₑ": {"along b": 0.32, "along a": 0.32, "normal to the ab plane": 10}, "electron_density_of_states_mass_mₑ": 1.2, "effective_density_of_conduction_states_at_300_K_per_cm3": 3.2e+19, "conduction_bottom_at": "near k = (0.01, 0, 0.31)", "distance_to_the_next_conduction_band_eV": 0.72, "hole_mass_mₑ": 0.55, "hole_masses_by_direction_mₑ": {"at 4° from a": 0.28, "along b": 0.82, "at 4° from the normal to the ab plane": 1.5}, "hole_density_of_states_mass_mₑ": 0.97, "effective_density_of_valence_states_at_300_K_per_cm3": 2.4e+19, "valence_top_at": "zone-boundary point k = (0, 1, 0)", "distance_to_the_next_valence_band_eV": 0.51}, "structure": {"cell": {"a": 7.193, "b": 12.46, "c": 7.316, "beta": 109.15}, "sites": [["Na", "2a", 0, 0, 0], ["Na", "4g", 0, 0.3274, 0], ["Er", "2d", 0, 0.5, 0.5], ["Bi", "4h", 0, 0.1658, 0.5], ["Se", "4i", 0.2555, 0, 0.7385], ["Se", "8j", 0.2411, 0.3379, 0.7371]], "relaxed_in": "r²SCAN+rVV10", "starting_structure": "a calculated one from the Alexandria database"}, "ground_state": {"method": "r²SCAN+rVV10", "program": "our DFT code", "energy_above_hull_meV_per_atom": 3, "magnetic_order_without_4f_moments": "none"}, "notes_on_the_results": {"notes": ["The remaining notes are on the crystal's structure and ground state.", "The ground state's band edges weren't searched for again with spin–orbit coupling, so its gap with that may be too wide."]}, "run_times": {"this_property": ["Our DFT code, r²SCAN+rVV10 single point with band energies, 6 runs (12 atoms, 36 k-points): from 13 s (bands at 63 k-points) to 36 s (bands at 320 k-points) on 16 vCPUs (Intel Xeon), summing to 2.3 min.", "Our DFT code, r²SCAN+rVV10 single point with band energies (12 atoms, 36 k-points, bands at 1 k-point): 20 s on 4 vCPUs (Intel Xeon).", "BoltzTraP2, band interpolation and Boltzmann transport (12 atoms, 4 bands, 706 irreducible k-points): 24 s on 4 vCPUs (Intel Xeon).", "Together these used 40 vCPU-minutes."]}}